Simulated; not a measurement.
{"formula": "Cs2NpBr6", "space_group": "Fm-3m", "property": "magnetic ground state among collinear orders", "method": {"name": "r²SCAN+U (U = 1 eV on Np)", "program": "dft", "known_error": "Our tests don't give its error for the magnetic order of a compound of Np or Pu, and it can choose the wrong order, or give one to a crystal that really has none."}, "notes": ["The moments are spins alone, and a site's is that within a sphere whose radius is about 0.4 of its atom's shortest bond.", "The values with spin–orbit coupling rest on a further run, with no atom moved and the spins started along c. All the others leave it out.", "One compound that might be among its lowest competing phases, CsNp₂Br₇ (structure by analogy, space group Pnma, with 40 atoms in its primitive cell), went uncalculated, so the energy above the hull may be too low.", "The moments on neptunium are the spins alone, without the orbital moment, which opposes the spin and is usually as large or larger. The real moments on neptunium, and their order, may be quite different, or they may vanish.", "With spin–orbit coupling a gap in r²SCAN+U is usually too narrow, so it needn't be nearer the real one than the gap without."], "caution": "Some of these results are doubtful; see the notes after them.", "values": {"magnetic_order": "antiferromagnetic", "kind_of_order_is_decided_in_this_method": true, "net_moment_μB_per_formula_unit": 0.0, "site_moments_μB": {"Np": [2.98, -2.98]}, "with_spin_orbit": {"sizes_of_spin_moments_μB": {"Np": 2.84}}, "without_it_on_the_same_k_points": {"sizes_of_spin_moments_μB": {"Np": 2.98}}, "list_of_orders": [{"order": "the ground state's order (spins opposed in 2/3 of the Np–Np pairs at 7.92 Å)", "energy_meV_per_magnetic_atom": -0.5}, {"order": "spins opposed in half of the Np–Np pairs at 7.92 Å", "energy_meV_per_magnetic_atom": -0.4}, {"order": "parallel spins", "energy_meV_per_magnetic_atom": 0}, {"order": "no moments", "energy_meV_per_magnetic_atom": 2839}]}, "structure": {"cell": {"a": 11.193}, "sites": [["Cs", "8c", 0.25, 0.25, 0.25], ["Np", "4a", 0, 0, 0], ["Br", "24e", 0.2473, 0, 0]], "relaxed_in": "r²SCAN+U (U = 1 eV on Np)", "starting_structure": "a calculated one from the Materials Project"}, "ground_state": {"method": "r²SCAN+U", "program": "dft", "energy_above_hull_meV_per_atom": 0}, "notes_on_the_results": {"notes": ["By their coarse meshes of k-points, the list's energies can be several meV off.", "The crystal's relaxation began in space group I4/mmm with 9 atoms in the primitive cell, and ended within 0.03 Å of the higher symmetry of space group Fm-3m.", "Spins are opposed in 2/3 of the Np–Np pairs at 7.91 Å and in none at 11.19 Å. The spins form alternating (001) layers, 5.6 Å apart. With its spins parallel, the net moment is 3.00 μB per formula unit, which counts the spin outside the spheres too. The spins lie 7.9 Å or more apart and hardly couple, so they would be paramagnetic at all but the lowest temperatures.", "This is the lowest state found from four collinear starts. The list's distances and energies, per Np, are from rougher runs with fewer k-points, on the structure relaxed from parallel spins. With the two compared states relaxed and with the full k-points, this state lies 0.5 meV per Np below parallel spins. In the list, the state at +2839 is a metal.", "The electrons with a U may settle in several states, and this is the lowest that a search found in this cell."]}}